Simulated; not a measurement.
{"formula": "Y3Pt5", "space_group": "Cmcm", "property": "optical response and colour of a metal", "method": {"name": "r²SCAN", "program": "dft", "known_error": "In our tests on 21 metals, its reflectance near 633 nm missed the measured one by 4 percentage points in the median, but by 19 to 28 in copper, TiN and AuAl₂, and in an earlier test by 38 in VN."}, "notes": ["The spectrum is that of independent particles, without local fields or spin–orbit coupling. The free electrons' damping isn't calculated, but taken as 0.1 eV. The transitions between bands are smeared by 0.1 eV, and their lifetimes, which would smooth peaks and dips, are left out.", "A reflectance is a flat surface's at normal incidence, and the colour is that of its mirror reflection in daylight. They and ε are means over polarisations. The film is free-standing and has that mean ε, and the sunlight is AM1.5G. The sphere is far smaller than the wavelength, and a value for a range is a mean over photon energy.", "The lowest plasmon is taken as the first energy at which ε₁ rises through zero with an ε₂ under 2, or under 5 if that zero is sharp. The strongest peak of energy loss can lie far higher. Over 8 eV ε₁ often grazes zero, so the plasmon can be many eV wide, and another zero could have counted. Its energy hasn't been tested against measurement."], "values": {"unscreened_plasma_energy_of_free_electrons_eV": 3.46, "least_unscreened_plasma_energy_over_polarisations_eV": 3.32, "polarisation_of_plasmon_and_onset": "none, as they are those of the mean ε", "lowest_plasmon_eV": 12.41, "interband_onset_eV": null, "reflectance_percent": {"450 nm": 51, "550 nm": 56, "633 nm": 57, "650 nm": 57}, "permittivity_at_633_nm": {"ε1": -0.82, "ε2": 25}, "interband_ε2": {"0.5 eV": 55, "0.75 eV": 37, "1 eV": 32, "1.25 eV": 30, "1.5 eV": 28, "2 eV": 24, "3 eV": 13, "5 eV": 7.4}, "plasmonic_quality_−ε1/ε2_at_633_nm": 0.03, "colour_CIELAB": {"L*": 80, "a*": -1, "b*": 5, "C*": 5}, "sunlight_absorbed_by_an_opaque_piece_percent": 42, "daylight_through_a_10_nm_film_percent": 21, "width_of_hyperbolic_range_eV": 0.0, "absorption_of_a_small_sphere_in_water_um2_per_um3": {"400 to 700 nm": 15, "700 to 1350 nm": 4.6}, "mean_interband_ε2_from_800_to_2500_nm": 35}, "structure": {"cell": {"a": 9.11, "b": 7.145, "c": 9.678}, "sites": [["Y", "4c", 0, 0.1248, 0.25], ["Y", "8e", 0.2981, 0, 0], ["Pt", "4c", 0, 0.5292, 0.25], ["Pt", "8f", 0, 0.1803, 0.5501], ["Pt", "8g", 0.225, 0.7859, 0.25]], "relaxed_in": "r²SCAN", "starting_structure": "a calculated one from the Alexandria database"}, "ground_state": {"method": "r²SCAN", "program": "dft", "energy_above_hull_meV_per_atom": 9, "magnetic_order": "none"}, "notes_on_the_results": {"notes": ["The free electrons' plasma energy is 3.46 eV (3.5 along a, 3.3 along b and 3.5 along c). The mean ε₁ first rises through zero at 0.87 eV, but with an ε₂ of 33 that is too damped to count as a plasmon. The lowest zero that is sharp, or has little loss, is the plasmon at 12.41 eV.", "The mean ε₂ of the transitions between bands is already over 1 at 0.3 eV, the lowest energy that is looked at, so no onset is given. A clear window, in which it stays under 1 just above the plasmon, is looked for only where the plasmon lies under 5 eV.", "At 633 nm, by axis, ε is −4.0 + 32i along a, 0.24 + 20i along b and 1.3 + 22i along c. Depending on the polarisation, it reflects 63% along a, 54% along b and 55% along c, a contrast of 10 points by the unrounded values.", "The absorption of a small sphere of it in water has no strong, clear peak between 0.5 and 5 eV, but rises to 63 μm² per μm³ by 5 eV. The sphere's plasmon needs ε₁ near −3.5 and a small ε₂.", "From 2.54 eV to 3.27 eV, ε₁ is negative for one polarisation and positive for another, and that is the widest of several such stretches. But to count as hyperbolic it has to be larger in size than ε₂ in both, and no such range is 0.05 eV wide. Within that stretch it comes nearest at 3.04 eV, where ε is −2.5 + 13i along a, 1.3 + 14i along b and −0.90 + 13i along c."]}, "run_times": {"this_property": ["r²SCAN single point with independent-particle optics (16 atoms, 192 k-points, 96-point k-mesh for the optics, 296 bands, k·p interpolation between the k-points): 6.0 min on 4 vCPUs (AMD EPYC)."]}}